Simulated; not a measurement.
{"formula": "CsI", "space_group": "Pm-3m", "property": "sound speeds, the Debye temperature, and rough estimates of the thermal conductivity", "method": {"name": "Christoffel's equation for sound, starting from the crystal as relaxed in PBE", "program": "dft", "run_in": "PBE", "by_quantity": ["Debye temperature, longitudinal speed of sound, transverse speed of sound: PBE, from the elastic constants"], "in_general": "The elastic constants, from strained cells in the ground state's own method, give the speeds and the Debye temperature. Cahill's model gives the conductivity of a glass, and Slack's formula a rough one for the crystal, with no scattering calculated and the anharmonicity guessed from Poisson's ratio. In our test on 51 measured crystals, with r²SCAN's elastic constants, Slack's was typically off by a factor of 2.6, either way. The ground state's own program gives the stresses. Our own scripts fit the elastic constants to them, and apply the published formulas."}, "values": {"longitudinal_sound_speed_of_a_polycrystal_in_km/s": 2.01, "shear_sound_speed_of_a_polycrystal_in_km/s": 1.14, "Debye_mean_of_the_sound_speeds_in_km/s": 1.25, "highest_sound_speed_in_any_direction_in_km/s": 2.23, "lowest_sound_speed_in_any_direction_in_km/s": 0.98, "acoustic_impedance_of_a_polycrystal_in_MRayl": 8.5, "Debye_temperature_from_the_elastic_constants_in_K": 100, "least_lattice_thermal_conductivity_at_300_K_by_Cahill's_model_in_W/(m_K)": 0.17, "lattice_thermal_conductivity_at_300_K_by_Slack's_formula_in_W/(m_K)": 1.3}, "structure": {"cell": {"a": 4.666}, "sites": [["Cs", "1a", 0, 0, 0], ["I", "1b", 0.5, 0.5, 0.5]], "relaxed_in": "PBE", "starting_structure": "a measured one from the Crystallography Open Database"}, "notes_on_the_results": {"notes": ["Sound, from the elastic constants by the DFT code's PBE: in a polycrystal 2.01 km/s lengthwise and 1.14 in shear, from a bulk modulus of 9.9 GPa, a shear modulus of 5.5 GPa and a density of 4.25 g/cm³. Its acoustic impedance is 8.5 MRayl.", "The three waves' speeds in km/s are 2.23, 0.98 and 0.98 along a. Over all directions they range from 0.98 to 2.23.", "Debye temperature: 100 K, from a mean speed of 1.25 km/s, which is over the single crystal's directions and weights the slowest waves most.", "Cahill's model gives 0.17 W/(m K) at 300 K for the conductivity that its lattice would have as a glass, which is roughly the least that it could have.", "Slack's formula gives 1.3 W/(m K) at 300 K, for 2 atoms in the primitive cell and a Grüneisen parameter of 1.58, which is only guessed from Poisson's ratio, 0.27. No scattering of phonons was calculated."]}, "run_times": {"this_calculation": ["PBE relaxation in a fixed cell for the elastic constants, 2 runs (2 atoms, 256 k-points, 1 step): 2 s each on 4 vCPUs (AMD EPYC)."]}}